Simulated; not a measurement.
{"series": "dissociative adsorption, as the cover of the other sites changes (reaction: GeH₃C₄H₉(g) → GeH₂C₄H₉* + H*; crystal: Si; face: (001)-2×1; at the two atoms of one dimer (bare Si and bare Si))", "what_changes": "the cover of the other sites", "about": "These values are gathered from the members' own records, and the series may have further members that aren't given here. A pair of members is compared in the methods that have both. The methods disagree on it if two put it in opposite orders, each by more than any stated margin, and it's otherwise too close to tell if one is within that margin. Signs are counted likewise. A percentage is null where the mean size is within the margin. Agreement between methods doesn't show that they're right.", "quantities": [{"quantity": "the barrier from the lowest earlier minimum on the surface to the saddle, in eV", "methods_and_checks": [{"for": ["Cl"], "about": "Plane-wave PAW DFT on slabs in the DFT code, with no zero-point terms. A learned potential proposed the structures, r²SCAN+rVV10 converged them, and any other method is a single point on those. This sort of step missed our check against measurements. Against 3 measured activation energies of hydrides' and HCl's sticking on Si(001) and Ge(001), with zero-point terms added and the lowest of our mechanisms for each, r²SCAN+rVV10 was off by 0.33 eV on average (98% of their mean size), and too low in each. On the same structures the error was 0.26 eV (77%) in HSE06-D3(BJ), 0.21 eV (62%) in rev-vdW-DF2, 0.19 eV (57%) in RPBE. An apparent activation energy of sticking is only a rough measure of the saddle's energy from the gas. RPBE has no dispersion term, so can put a state that dispersion binds, as it does a large adsorbed molecule, far too high. The methods' agreement is therefore also counted without it. A value “on a cluster” is a hybrid's on the slab, corrected to the named method on a cluster that is cut from it, and so isn't independent of that hybrid's."}, {"for": ["none"], "about": "Plane-wave PAW DFT on slabs in the DFT code, with no zero-point terms. A learned potential proposed the structures, r²SCAN+rVV10 converged them, and any other method is a single point on those. This sort of step missed our check against measurements. Against 3 measured activation energies of hydrides' and HCl's sticking on Si(001) and Ge(001), with zero-point terms added and the lowest of our mechanisms for each, r²SCAN+rVV10 was off by 0.33 eV on average (98% of their mean size), and too low in each. On the same structures the error was 0.26 eV (77%) in HSE06-D3(BJ), 0.21 eV (62%) in rev-vdW-DF2, 0.19 eV (57%) in RPBE. An apparent activation energy of sticking is only a rough measure of the saddle's energy from the gas. RPBE has no dispersion term, so can put a state that dispersion binds, as it does a large adsorbed molecule, far too high. The methods' agreement is therefore also counted without it."}], "members": [{"member": "Cl", "r²SCAN+rVV10": 0.31, "HSE06-D3(BJ)": 0.3, "rev-vdW-DF2": 0.3, "RPBE": 0.08, "ωB97M-V on a cluster": 0.4}, {"member": "none", "r²SCAN+rVV10": 0.31, "HSE06-D3(BJ)": 0.32, "rev-vdW-DF2": 0.33, "RPBE": 0.26}], "agreement": {"margin": 0.03, "all methods but RPBE and ωB97M-V on a cluster": {"on_each_member's_sign": {"agree": 2, "disagree": 0}, "on_each_pair's_order": {"agree": 0, "disagree": 0, "too_close_to_tell": 1}}, "all methods": {"on_each_member's_sign": {"agree": 2, "disagree": 0}, "on_each_pair's_order": {"agree": 0, "disagree": 0, "too_close_to_tell": 1}}, "HSE06-D3(BJ) against r²SCAN+rVV10": {"on_each_member's_sign": {"agree": 2, "disagree": 0}, "on_each_pair's_order": {"agree": 0, "disagree": 0, "too_close_to_tell": 1}, "mean_difference": 0.0, "mean_absolute_difference_as_percent_of_the_mean_size": 3.2, "mean_absolute_difference_in_changes_between_members_as_percent_of_their_mean_size": null}, "rev-vdW-DF2 against r²SCAN+rVV10": {"on_each_member's_sign": {"agree": 2, "disagree": 0}, "on_each_pair's_order": {"agree": 0, "disagree": 0, "too_close_to_tell": 1}, "mean_difference": 0.005, "mean_absolute_difference_as_percent_of_the_mean_size": 4.8, "mean_absolute_difference_in_changes_between_members_as_percent_of_their_mean_size": null}, "RPBE against r²SCAN+rVV10": {"on_each_member's_sign": {"agree": 2, "disagree": 0}, "on_each_pair's_order": {"agree": 0, "disagree": 0, "too_close_to_tell": 1}, "mean_difference": -0.14, "mean_absolute_difference_as_percent_of_the_mean_size": 45.2, "mean_absolute_difference_in_changes_between_members_as_percent_of_their_mean_size": null}}}, {"quantity": "the largest rise on the whole way from the reactants to the products, any desorption included, in eV", "methods_and_checks": [{"for": ["Cl"], "about": "Plane-wave PAW DFT on slabs in the DFT code, with no zero-point terms. A learned potential proposed the structures, r²SCAN+rVV10 converged them, and any other method is a single point on those. This sort of step missed our check against measurements. Against 3 measured activation energies of hydrides' and HCl's sticking on Si(001) and Ge(001), with zero-point terms added and the lowest of our mechanisms for each, r²SCAN+rVV10 was off by 0.33 eV on average (98% of their mean size), and too low in each. On the same structures the error was 0.26 eV (77%) in HSE06-D3(BJ), 0.21 eV (62%) in rev-vdW-DF2, 0.19 eV (57%) in RPBE. An apparent activation energy of sticking is only a rough measure of the saddle's energy from the gas. RPBE has no dispersion term, so can put a state that dispersion binds, as it does a large adsorbed molecule, far too high. The methods' agreement is therefore also counted without it. A value “on a cluster” is a hybrid's on the slab, corrected to the named method on a cluster that is cut from it, and so isn't independent of that hybrid's."}, {"for": ["none"], "about": "Plane-wave PAW DFT on slabs in the DFT code, with no zero-point terms. A learned potential proposed the structures, r²SCAN+rVV10 converged them, and any other method is a single point on those. This sort of step missed our check against measurements. Against 3 measured activation energies of hydrides' and HCl's sticking on Si(001) and Ge(001), with zero-point terms added and the lowest of our mechanisms for each, r²SCAN+rVV10 was off by 0.33 eV on average (98% of their mean size), and too low in each. On the same structures the error was 0.26 eV (77%) in HSE06-D3(BJ), 0.21 eV (62%) in rev-vdW-DF2, 0.19 eV (57%) in RPBE. An apparent activation energy of sticking is only a rough measure of the saddle's energy from the gas. RPBE has no dispersion term, so can put a state that dispersion binds, as it does a large adsorbed molecule, far too high. The methods' agreement is therefore also counted without it."}], "members": [{"member": "Cl", "r²SCAN+rVV10": 0.31, "HSE06-D3(BJ)": 0.3, "rev-vdW-DF2": 0.3, "RPBE": 0.23, "ωB97M-V on a cluster": 0.4}, {"member": "none", "r²SCAN+rVV10": 0.31, "HSE06-D3(BJ)": 0.32, "rev-vdW-DF2": 0.33, "RPBE": 0.26}], "agreement": {"margin": 0.03, "all methods but RPBE and ωB97M-V on a cluster": {"on_each_member's_sign": {"agree": 2, "disagree": 0}, "on_each_pair's_order": {"agree": 0, "disagree": 0, "too_close_to_tell": 1}}, "all methods": {"on_each_member's_sign": {"agree": 2, "disagree": 0}, "on_each_pair's_order": {"agree": 0, "disagree": 0, "too_close_to_tell": 1}}, "HSE06-D3(BJ) against r²SCAN+rVV10": {"on_each_member's_sign": {"agree": 2, "disagree": 0}, "on_each_pair's_order": {"agree": 0, "disagree": 0, "too_close_to_tell": 1}, "mean_difference": 0.0, "mean_absolute_difference_as_percent_of_the_mean_size": 3.2, "mean_absolute_difference_in_changes_between_members_as_percent_of_their_mean_size": null}, "rev-vdW-DF2 against r²SCAN+rVV10": {"on_each_member's_sign": {"agree": 2, "disagree": 0}, "on_each_pair's_order": {"agree": 0, "disagree": 0, "too_close_to_tell": 1}, "mean_difference": 0.005, "mean_absolute_difference_as_percent_of_the_mean_size": 4.8, "mean_absolute_difference_in_changes_between_members_as_percent_of_their_mean_size": null}, "RPBE against r²SCAN+rVV10": {"on_each_member's_sign": {"agree": 2, "disagree": 0}, "on_each_pair's_order": {"agree": 0, "disagree": 0, "too_close_to_tell": 1}, "mean_difference": -0.065, "mean_absolute_difference_as_percent_of_the_mean_size": 21.0, "mean_absolute_difference_in_changes_between_members_as_percent_of_their_mean_size": null}}}, {"quantity": "the saddle's energy from the gas, in eV", "methods_and_checks": [{"for": ["Cl"], "about": "Plane-wave PAW DFT on slabs in the DFT code, with no zero-point terms. A learned potential proposed the structures, r²SCAN+rVV10 converged them, and any other method is a single point on those. This sort of step missed our check against measurements. Against 3 measured activation energies of hydrides' and HCl's sticking on Si(001) and Ge(001), with zero-point terms added and the lowest of our mechanisms for each, r²SCAN+rVV10 was off by 0.33 eV on average (98% of their mean size), and too low in each. On the same structures the error was 0.26 eV (77%) in HSE06-D3(BJ), 0.21 eV (62%) in rev-vdW-DF2, 0.19 eV (57%) in RPBE. An apparent activation energy of sticking is only a rough measure of the saddle's energy from the gas. RPBE has no dispersion term, so can put a state that dispersion binds, as it does a large adsorbed molecule, far too high. The methods' agreement is therefore also counted without it. A value “on a cluster” is a hybrid's on the slab, corrected to the named method on a cluster that is cut from it, and so isn't independent of that hybrid's."}, {"for": ["none"], "about": "Plane-wave PAW DFT on slabs in the DFT code, with no zero-point terms. A learned potential proposed the structures, r²SCAN+rVV10 converged them, and any other method is a single point on those. This sort of step missed our check against measurements. Against 3 measured activation energies of hydrides' and HCl's sticking on Si(001) and Ge(001), with zero-point terms added and the lowest of our mechanisms for each, r²SCAN+rVV10 was off by 0.33 eV on average (98% of their mean size), and too low in each. On the same structures the error was 0.26 eV (77%) in HSE06-D3(BJ), 0.21 eV (62%) in rev-vdW-DF2, 0.19 eV (57%) in RPBE. An apparent activation energy of sticking is only a rough measure of the saddle's energy from the gas. RPBE has no dispersion term, so can put a state that dispersion binds, as it does a large adsorbed molecule, far too high. The methods' agreement is therefore also counted without it."}], "members": [{"member": "Cl", "r²SCAN+rVV10": -0.76, "HSE06-D3(BJ)": -0.94, "rev-vdW-DF2": -0.73, "RPBE": 0.23, "ωB97M-V on a cluster": -0.77}, {"member": "none", "r²SCAN+rVV10": -0.54, "HSE06-D3(BJ)": -0.7, "rev-vdW-DF2": -0.48, "RPBE": 0.26}], "agreement": {"margin": 0.03, "all methods but RPBE and ωB97M-V on a cluster": {"on_each_member's_sign": {"agree": 2, "disagree": 0}, "on_each_pair's_order": {"agree": 1, "disagree": 0}}, "all methods": {"on_each_member's_sign": {"agree": 0, "disagree": 2}, "on_each_pair's_order": {"agree": 0, "disagree": 0, "too_close_to_tell": 1}}, "HSE06-D3(BJ) against r²SCAN+rVV10": {"on_each_member's_sign": {"agree": 2, "disagree": 0}, "on_each_pair's_order": {"agree": 1, "disagree": 0}, "mean_difference": -0.17, "mean_absolute_difference_as_percent_of_the_mean_size": 26.2, "mean_absolute_difference_in_changes_between_members_as_percent_of_their_mean_size": 9.1}, "rev-vdW-DF2 against r²SCAN+rVV10": {"on_each_member's_sign": {"agree": 2, "disagree": 0}, "on_each_pair's_order": {"agree": 1, "disagree": 0}, "mean_difference": 0.045, "mean_absolute_difference_as_percent_of_the_mean_size": 6.9, "mean_absolute_difference_in_changes_between_members_as_percent_of_their_mean_size": 13.6}, "RPBE against r²SCAN+rVV10": {"on_each_member's_sign": {"agree": 0, "disagree": 2}, "on_each_pair's_order": {"agree": 0, "disagree": 0, "too_close_to_tell": 1}, "mean_difference": 0.895, "mean_absolute_difference_as_percent_of_the_mean_size": 137.7, "mean_absolute_difference_in_changes_between_members_as_percent_of_their_mean_size": 86.4}}}, {"quantity": "the adsorption energy, in eV", "methods_and_checks": [{"for": ["Cl"], "about": "Plane-wave PAW DFT on slabs in the DFT code, with no zero-point terms. A learned potential proposed the structures, r²SCAN+rVV10 converged them, and any other method is a single point on those. This sort of step missed our check against measurements. Against 3 measured activation energies of hydrides' and HCl's sticking on Si(001) and Ge(001), with zero-point terms added and the lowest of our mechanisms for each, r²SCAN+rVV10 was off by 0.33 eV on average (98% of their mean size), and too low in each. On the same structures the error was 0.26 eV (77%) in HSE06-D3(BJ), 0.21 eV (62%) in rev-vdW-DF2, 0.19 eV (57%) in RPBE. An apparent activation energy of sticking is only a rough measure of the saddle's energy from the gas. RPBE has no dispersion term, so can put a state that dispersion binds, as it does a large adsorbed molecule, far too high. The methods' agreement is therefore also counted without it. A value “on a cluster” is a hybrid's on the slab, corrected to the named method on a cluster that is cut from it, and so isn't independent of that hybrid's."}, {"for": ["none"], "about": "Plane-wave PAW DFT on slabs in the DFT code, with no zero-point terms. A learned potential proposed the structures, r²SCAN+rVV10 converged them, and any other method is a single point on those. This sort of step missed our check against measurements. Against 3 measured activation energies of hydrides' and HCl's sticking on Si(001) and Ge(001), with zero-point terms added and the lowest of our mechanisms for each, r²SCAN+rVV10 was off by 0.33 eV on average (98% of their mean size), and too low in each. On the same structures the error was 0.26 eV (77%) in HSE06-D3(BJ), 0.21 eV (62%) in rev-vdW-DF2, 0.19 eV (57%) in RPBE. An apparent activation energy of sticking is only a rough measure of the saddle's energy from the gas. RPBE has no dispersion term, so can put a state that dispersion binds, as it does a large adsorbed molecule, far too high. The methods' agreement is therefore also counted without it."}], "members": [{"member": "Cl", "r²SCAN+rVV10": -1.07, "HSE06-D3(BJ)": -1.24, "rev-vdW-DF2": -1.02, "RPBE": 0.15, "ωB97M-V on a cluster": -1.17}, {"member": "none", "r²SCAN+rVV10": -0.85, "HSE06-D3(BJ)": -1.01, "rev-vdW-DF2": -0.8, "RPBE": 0.0}], "agreement": {"margin": 0.03, "all methods but RPBE and ωB97M-V on a cluster": {"on_each_member's_sign": {"agree": 2, "disagree": 0}, "on_each_pair's_order": {"agree": 1, "disagree": 0}}, "all methods": {"on_each_member's_sign": {"agree": 0, "disagree": 1, "too_close_to_tell": 1}, "on_each_pair's_order": {"agree": 0, "disagree": 1}}, "HSE06-D3(BJ) against r²SCAN+rVV10": {"on_each_member's_sign": {"agree": 2, "disagree": 0}, "on_each_pair's_order": {"agree": 1, "disagree": 0}, "mean_difference": -0.165, "mean_absolute_difference_as_percent_of_the_mean_size": 17.2, "mean_absolute_difference_in_changes_between_members_as_percent_of_their_mean_size": 4.5}, "rev-vdW-DF2 against r²SCAN+rVV10": {"on_each_member's_sign": {"agree": 2, "disagree": 0}, "on_each_pair's_order": {"agree": 1, "disagree": 0}, "mean_difference": 0.05, "mean_absolute_difference_as_percent_of_the_mean_size": 5.2, "mean_absolute_difference_in_changes_between_members_as_percent_of_their_mean_size": 0.0}, "RPBE against r²SCAN+rVV10": {"on_each_member's_sign": {"agree": 0, "disagree": 1, "too_close_to_tell": 1}, "on_each_pair's_order": {"agree": 0, "disagree": 1}, "mean_difference": 1.03, "mean_absolute_difference_as_percent_of_the_mean_size": 107.8, "mean_absolute_difference_in_changes_between_members_as_percent_of_their_mean_size": 168.2}}}, {"quantity": "the reaction energy, in eV", "methods_and_checks": [{"for": ["Cl"], "about": "Plane-wave PAW DFT on slabs in the DFT code, with no zero-point terms. A learned potential proposed the structures, r²SCAN+rVV10 converged them, and any other method is a single point on those. This sort of step missed our check against measurements. Against 3 measured activation energies of hydrides' and HCl's sticking on Si(001) and Ge(001), with zero-point terms added and the lowest of our mechanisms for each, r²SCAN+rVV10 was off by 0.33 eV on average (98% of their mean size), and too low in each. On the same structures the error was 0.26 eV (77%) in HSE06-D3(BJ), 0.21 eV (62%) in rev-vdW-DF2, 0.19 eV (57%) in RPBE. An apparent activation energy of sticking is only a rough measure of the saddle's energy from the gas. RPBE has no dispersion term, so can put a state that dispersion binds, as it does a large adsorbed molecule, far too high. The methods' agreement is therefore also counted without it. A value “on a cluster” is a hybrid's on the slab, corrected to the named method on a cluster that is cut from it, and so isn't independent of that hybrid's."}, {"for": ["none"], "about": "Plane-wave PAW DFT on slabs in the DFT code, with no zero-point terms. A learned potential proposed the structures, r²SCAN+rVV10 converged them, and any other method is a single point on those. This sort of step missed our check against measurements. Against 3 measured activation energies of hydrides' and HCl's sticking on Si(001) and Ge(001), with zero-point terms added and the lowest of our mechanisms for each, r²SCAN+rVV10 was off by 0.33 eV on average (98% of their mean size), and too low in each. On the same structures the error was 0.26 eV (77%) in HSE06-D3(BJ), 0.21 eV (62%) in rev-vdW-DF2, 0.19 eV (57%) in RPBE. An apparent activation energy of sticking is only a rough measure of the saddle's energy from the gas. RPBE has no dispersion term, so can put a state that dispersion binds, as it does a large adsorbed molecule, far too high. The methods' agreement is therefore also counted without it."}], "members": [{"member": "Cl", "r²SCAN+rVV10": -2.83, "HSE06-D3(BJ)": -2.95, "rev-vdW-DF2": -2.6, "RPBE": -1.65}, {"member": "none", "r²SCAN+rVV10": -2.7, "HSE06-D3(BJ)": -2.84, "rev-vdW-DF2": -2.49, "RPBE": -1.62}], "agreement": {"margin": 0.03, "all methods but RPBE": {"on_each_member's_sign": {"agree": 2, "disagree": 0}, "on_each_pair's_order": {"agree": 1, "disagree": 0}}, "all methods": {"on_each_member's_sign": {"agree": 2, "disagree": 0}, "on_each_pair's_order": {"agree": 0, "disagree": 0, "too_close_to_tell": 1}}, "HSE06-D3(BJ) against r²SCAN+rVV10": {"on_each_member's_sign": {"agree": 2, "disagree": 0}, "on_each_pair's_order": {"agree": 1, "disagree": 0}, "mean_difference": -0.13, "mean_absolute_difference_as_percent_of_the_mean_size": 4.7, "mean_absolute_difference_in_changes_between_members_as_percent_of_their_mean_size": 15.4}, "rev-vdW-DF2 against r²SCAN+rVV10": {"on_each_member's_sign": {"agree": 2, "disagree": 0}, "on_each_pair's_order": {"agree": 1, "disagree": 0}, "mean_difference": 0.22, "mean_absolute_difference_as_percent_of_the_mean_size": 8.0, "mean_absolute_difference_in_changes_between_members_as_percent_of_their_mean_size": 15.4}, "RPBE against r²SCAN+rVV10": {"on_each_member's_sign": {"agree": 2, "disagree": 0}, "on_each_pair's_order": {"agree": 0, "disagree": 0, "too_close_to_tell": 1}, "mean_difference": 1.13, "mean_absolute_difference_as_percent_of_the_mean_size": 40.9, "mean_absolute_difference_in_changes_between_members_as_percent_of_their_mean_size": 76.9}}}]}